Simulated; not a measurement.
{"formula": "BaSrZn2O2Se2", "space_group": "P3m1", "property": "point defect", "of": {"defect": "F on Se's site", "site": ["Se", "1a", 0, 0, 0.6974]}, "method": {"name": "r²SCAN supercell at one k-point, searched from several starting structures in PBEsol, corrected for its size, and set against HSE06's band edges", "program": "VASP 6.6.1, with our DFT code for the band edges and the permittivity, and pydefect 0.10.1 for the correction"}, "notes": ["Charges from +1 to −1 were calculated, in a supercell of 56 atoms whose images lie 10.8 Å apart. There, at one mean-value k-point, away from Γ, VASP relaxed twelve defect structures with PBEsol, and then, with r²SCAN, the best at each charge that the defect held. A relaxation stops, often at its first step in the second functional, once it is predicted to gain under 4 meV more in the first or 8 meV in the second, and that gain is counted. One that runs out of steps may have up to 50 meV left. The size correction (after Kumagai and Oba) uses a static permittivity of 9.0 to 11.9 by axis. Of two sites it is on the one that is lowest at a charge of +1, by 0.31 eV in PBEsol. Its other charges were started only there, and on another site its levels may differ.", "The remaining notes are on the crystal's structure and ground state.", "The gap in r²SCAN is typically 20 to 30% too narrow, by our tests."], "caution": "Some of these results are doubtful; see the notes after them.", "values": {"host_band_gap_eV": 3.14, "stable_charges": [1, -1], "further_charges_may_be_stable": true, "transition_levels": [{"charges": "+1/-1", "above_valence_band_eV": 2.4, "below_conduction_band_eV": 0.73}], "formation_energy_with_fermi_level_at_valence_band_top_eV": {"+1": -0.21, "-1": 4.6}, "formation_energy_with_fermi_level_in_mid_gap_eV": 1.36, "growth_for_these_energies": {"favours_the_defect": "most", "chemical_potentials_from_elements_at_0_K_eV": {"F": -4.98, "Se": -1.99}, "in_equilibrium_with": ["the phases into which the crystal would decompose, in its place", "solid ZnO from the Materials Project", "solid SrSe from the Materials Project", "solid SrF₂ from the Materials Project", "solid Sr₄Zn₅₁ from the Materials Project", "solid SrZnO₂ from the Materials Project"]}}, "structure": {"cell": {"a": 4.091, "c": 12.048}, "sites": [["Ba", "1a", 0, 0, 0], ["Sr", "1b", "1/3", "2/3", 0.4996], ["Zn", "1c", "2/3", "1/3", 0.2891], ["Zn", "1c", "2/3", "1/3", 0.7716], ["O", "1c", "2/3", "1/3", 0.4456], ["O", "1c", "2/3", "1/3", 0.9285], ["Se", "1a", 0, 0, 0.6974], ["Se", "1b", "1/3", "2/3", 0.2145]], "relaxed_in": "r²SCAN", "starting_structure": "a calculated one from the Open Quantum Materials Database"}, "ground_state": {"method": "r²SCAN", "program": "our DFT code", "energy_above_hull_meV_per_atom": 24, "magnetic_order": "none"}, "notes_on_the_results": {"notes": ["Aligned by the mean electrostatic potential, HSE06's valence-band top lies 0.39 eV below r²SCAN's, and its conduction-band bottom 0.18 eV above r²SCAN's, whose gap is 2.57 eV with the supercell's settings. Unless it is said below, a deep level stays put while those edges move, so its depth changes by that edge's shift.", "The level (+1/−1) takes more than one electron at once, but there the charge 0 lies 0.09 eV higher with its electron self-trapped (and its self-interaction taken out), so near that a negative U isn't shown.", "At a charge of +1, it has 1 Zn at 2.03 Å and 2 Sr at 2.67 Å, where Se had 3 Zn at 2.53 Å and 3 Sr at 3.36 Å (of which 1 Sr is now 3.73 Å away and 2 Zn are now 3.70 to 3.74 Å away), and lies 1.0 Å off the site. At a charge of −1, it has 1 Zn at 2.01 Å and 2 Sr at 2.53 to 2.56 Å, where Se had 3 Zn at 2.53 Å and 3 Sr at 3.36 Å (of which 1 Sr is now 3.76 Å away and 2 Zn are now 3.16 to 3.20 Å away), and lies 1.2 Å off the site, and 2 Zn atoms have moved 0.9 Å off their sites.", "These energies put the crystal 24 meV per atom above its competing phases of other formulas, which is within the functional's error, so it is taken as level with them, which narrows the chemical potentials' range or fixes them.", "The following capture's numbers are only for information, and aren't settled, since one of its two states is never stable. At a charge of 0 the defect can capture a hole from the valence-band top, which frees 2.49 eV. The atoms then move, by 6.6 amu^½ Å in mass-weighted distance, and give 1.17 eV to phonons, so the emission peaks at 1.32 eV. Of that relaxation, 0.25 eV is the correction for the cell's size, mostly for the ions' polarisation beyond it. The motion and its forces are only those within the cell. By the forces that set off that motion, the phonons' mean energy is 28 meV, and so the Huang–Rhys factor is 42. That makes the band 0.43 eV wide at half its height in the cold, and 0.61 eV at 300 K. The two states' parabolas cross 0.37 eV up, which is the classical barrier to capture without light. Any error in HSE06's gap passes into these energies. This capture is at the level (+1/0), 2.49 eV above the valence-band top and 0.64 eV below the conduction-band bottom. That isn't among the levels above, since the state at a charge of 0 misses being stable by 0.09 eV where it comes nearest. In that state the electron traps itself. 39% of its orbital is on one Zn, with 19% in all on two Se and 11% on one O nearby. The Zn's bond to O, of 1.85 Å, lengthens by 0.07 Å, and its 2 bonds to Se, of 2.40 Å, lengthen by between 0.20 and 0.25 Å. The Zn moves 0.71 Å relative to those neighbours.", "With the Fermi level at the valence-band top, the formation energy is 2.29 eV at a charge of 0. By these runs that charge is never stable.", "F₂ and O₂ are taken as no richer than at 1000 K and 1 bar, and all else is at 0 K. With the Fermi level less than 0.21 eV above the valence-band top its energy is below zero, so it would form until it had pushed the Fermi level back.", "Only the nearest neighbours are listed, so longer bonds may be left out. HSE06 often makes so wide a gap too narrow, by a few tenths of an eV or, in the widest, by over 2 eV, so levels may lie further from one edge or both than is given, and one just inside the true gap may be missed. The edges' error also passes into the formation energies of charged states, and of those with a shallow or localised carrier."], "on_the_method": {"known_error": "Twenty donors' levels were 0.15 eV from measured ones on average, but the seven deeper than 0.1 eV were 0.4 off and the worst 1.4; formation energies were 0.5 eV off for Schottky and Frenkel pairs, nearly all in halides, and a like calculation of neutral oxygen vacancies was 0.8 eV off."}}, "run_times": {"this_property": ["Our DFT code, r²SCAN single point (8 atoms, 72 k-points): 9 s on 4 vCPUs (AMD EPYC).", "Our DFT code, HSE06 single point (8 atoms, 72 k-points): 26 s on 16 vCPUs (AMD EPYC).", "Our DFT code, r²SCAN single point with band energies (8 atoms, 144 k-points, bands at 4 k-points): 9 s on 4 vCPUs (AMD EPYC).", "Our DFT code, r²SCAN DFPT Γ-point phonons, permittivity and Born charges with their ground state (8 atoms, 144 k-points, further k-points of its own for the field's response): 45 s on 16 vCPUs (AMD EPYC).", "pydefect, finite-size charge corrections, 17 runs: 2 to 4 s each on 4 vCPUs (AMD EPYC), summing to 45 s.", "Its runs, timed or not, include those on the perfect crystal, and any on an element, but not those behind its hull of competing phases."]}}